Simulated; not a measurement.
{"formula": "TlAgF5", "space_group": "Immm", "property": "effective masses", "method": {"name": "r²SCAN without spin–orbit coupling or phonons, as the bare bands' conductivity masses, averaged over each edge's carriers at 300 K", "program": "The DFT code and BoltzTraP2 26.3.1", "known_error": "We have no test on magnets or on bands as narrow as its holes', whose masses depend strongly on the functional, and whose real carriers often hop as small polarons."}, "notes": ["A carrier's mass is the harmonic mean over directions.", "The distance to the next band is the least at one k-point, among the states within 0.1 eV of the edge.", "The masses are averaged over magnetic domains.", "Spin–orbit coupling on its heavy atoms can change the masses markedly.", "The moments are held in their order, which a real crystal may have lost at 300 K. Another order, even of nearly the same energy, can halve or double a heavy mass.", "The remaining notes are on the crystal's structure and ground state.", "r²SCAN can choose the wrong magnetic order, or give one to a crystal that really has none."], "caution": "Some of these results are doubtful; see the notes after them.", "structure": {"cell": {"a": 4.243, "b": 6.747, "c": 8.41}, "sites": [["Tl", "2a", 0, 0, 0], ["Ag", "2c", 0.5, 0.5, 0], ["F", "2b", 0, 0.5, 0.5], ["F", "4g", 0, 0.3134, 0], ["F", "4i", 0, 0, 0.2611]], "relaxed_in": "r²SCAN", "starting_structure": "a calculated one from the Alexandria database"}, "values": {"electron_mass_mₑ": 2.0, "electron_masses_by_direction_mₑ": {"along c": 1.1, "along b": 2.5, "along a": 4.6}, "electron_density_of_states_mass_mₑ": 3.1, "effective_density_of_conduction_states_at_300_K_per_cm3": 1.4e+20, "distance_to_the_next_conduction_band_of_its_spin_eV": 2.89, "hole_mass_mₑ": 3.5, "hole_masses_by_direction_mₑ": {"along c": 1.6, "along b": 7.6, "along a": 8.3}, "hole_density_of_states_mass_mₑ": 7.3, "effective_density_of_valence_states_at_300_K_per_cm3": 4.9e+20, "distance_to_the_next_valence_band_of_its_spin_eV": 0.13}, "ground_state": {"method": "r²SCAN", "program": "dft", "energy_above_hull_meV_per_atom": 103, "magnetic_order": "antiferromagnetic"}, "notes_on_the_results": {"notes": ["The gap of these bands, 0.76 eV, is well under HSE06's, 2.28, so their edges may be other states than the real ones, or have other shapes.", "The magnetic cell is twice as large as the crystal's primitive cell. That folds the bands, so the next band can be the same one, brought from another wavevector.", "The remaining notes are on the crystal's structure and ground state.", "Without a U, the gap in r²SCAN of a compound with moments on an open d shell can be several times too narrow."]}, "run_times": {"this_property": ["r²SCAN single point with band energies, 6 runs (14 atoms, 189 k-points, spin-polarised): from 11 s (bands at 1 k-point) to 90 s (bands at 320 k-points) on 16 vCPUs (Intel Xeon), summing to 4.4 min.", "BoltzTraP2, band interpolation and Boltzmann transport (14 atoms, 8 bands, 592 irreducible k-points): 8 s on 4 vCPUs (AMD EPYC).", "Together these used 71 vCPU-minutes."]}}